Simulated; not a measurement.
{"material": "amorphous SiO₂/largely crystalline HfO₂ with an oxide layer of Sm", "family": "dipole layers between amorphous silica and largely crystalline hafnia", "design": {"dopant": "Sm", "codopant": null, "share": 50}, "added_cations_1e14_per_cm2": {"Sm": 7.26}, "method": "Learned potentials made this structure. NEP89 quenched the two films, and PET-MAD relaxed them, and then, with every mass set to 25 u, melted the middle of the stack at 5000 K, held it at 3200 K for 4.5 ps, cooled it to 1400 K in 9 ps and then to 100 K, and relaxed it. r²SCAN in our DFT code at 500 eV (PAW, Γ point, dipole correction) then relaxed it for up to 12 steps, towards 0.12 eV/Å. Atoms tagged 0 stayed where the potentials put them, and those tagged 2 moved as one body. The undoped stacks' and crystalline oxides' values were calculated beforehand in our DFT code, with the same PAW files. A threshold shift is the vacuum step of a blank, which is the same stack with a layer of HfO₂, less this stack's. The learned potential is poor for open 4f shells, so it melted Y in place of Sm, and only the DFT relaxation tells the two apart. There Sm is trivalent, with its 4f electrons held in the core, so their levels are left out of the gap.", "check_against_measurements": "This method missed its check: for six elements, differences between mean shifts were 0.32 V off, where 0.25 was allowed and predicting no change gives 0.44. That supports a large change's direction, and not its size. The other quantities are unchecked. No measured shift was compared for Sm.", "limits": "There is no silicon channel, gate metal or fixed charge, and the layer was put at the interface by hand. The potentials have no explicit long-range electrostatics. PET-MAD's energies favour large dipoles more than r²SCAN's do, so it probably exaggerates differences between layers. The slab's free faces can set its gap. The melt's height is fixed by an assumed volume for each oxide, which the added thickness mostly repeats.", "note": "This is one small glass. Its step scatters from glass to glass by 0.6 to 1.2 V, depending on the layer, so only the mean of many is a prediction. A state's shares are as our DFT code divides it among the atoms, and another division would give other shares.", "caution": "Some of these results are doubtful; see the notes after them.", "zero_of_the_shifts": "The blank only adds HfO₂ to HfO₂, which should shift nothing, yet its vacuum step lies 0.26 ± 0.05 V from that of the stack with no layer, for an unknown cause. So the zero of these shifts is unsure by about that much, and those from the blank were mostly more negative than the measured ones.", "threshold_shift_of_all_cells_V": {"mean": -0.612, "standard_error": 0.08, "cells": 127, "mean_from_the_stack_with_no_layer": -0.344}, "r2SCAN": {"vacuum_step_hafnia_less_silica_eV": 0.216, "slab_gap_eV": 3.71, "highest_filled_state_shares": {"O": 0.95, "Si": 0.0, "Hf": 0.04, "Sm": 0.0}, "lowest_empty_state_shares": {"O": 0.56, "Si": 0.06, "Hf": 0.19, "Sm": 0.19}, "threshold_shift_V": -2.046, "largest_force_left_eV_per_angstrom": 0.675, "dopants": {"Sm": {"effective_coordination_number": 5.62, "oxygen_bond_angstrom": 2.353, "share_of_its_oxygens_on_Si": 0.56, "share_of_its_oxygens_on_Hf": 0.67}}, "Si_O_Si_bridges": 39, "oxygens_on_one_Si": 18, "O_O_bonds": 0}, "structure_from_the_learned_potentials": {"cell_angstrom": [10.5, 10.5, 29.0], "elements": "O O Si O O Si O O O O Si Si O Si O O Si Si Si O Si O O O Si Si O O O O Si Si O O O O Si O O O O O Si O Si Si O Si O O O O Si O O O O O O O O Si O Si Si Si O O Si O O O O O Hf O O O O O O Hf Hf Hf Hf O Hf Hf O O O O O O O Hf O Hf O O O O O O Hf O Hf Hf O O Hf O Hf O O O O O Hf Hf Hf O O Hf O O O Hf O O O Hf Hf O O Hf O O O O Hf Hf O O O Sm O Sm Sm O Sm Sm Sm O Sm O O Sm O O O O O O", "tags": "10011100110111100111001010010100011010000001010000110001011001111111010121122121211112211111222221211221122211222122111111112222111221221211222211111111111111111111", "positions_angstrom": [[8.717, 9.467, 14.437], [4.109, 6.675, 7.462], [1.584, 4.051, 7.986], [9.209, 8.368, 12.045], [2.136, 5.302, 12.066], [1.169, 5.371, 10.749], [2.352, 7.379, 5.709], [8.678, 5.124, 7.603], [2.718, 1.332, 10.239], [8.832, 3.274, 9.673], [1.629, 8.667, 6.43], [9.216, 5.075, 12.618], [3.61, 9.818, 12.786], [1.551, 8.306, 9.637], [5.292, 1.628, 12.726], [1.655, 8.47, 8.056], [7.398, 9.168, 8.519], [6.027, 0.676, 11.614], [9.402, 9.526, 10.937], [0.728, 9.275, 16.086], [3.836, 0.393, 6.287], [2.869, 3.189, 7.518], [1.636, 3.926, 16.135], [0.127, 3.354, 7.821], [3.128, 8.407, 12.13], [7.943, 5.652, 6.239], [7.91, 9.407, 5.419], [1.262, 6.789, 10.0], [6.96, 10.434, 7.598], [6.608, 3.896, 10.942], [5.672, 6.67, 7.882], [6.789, 10.482, 5.978], [5.194, 10.15, 5.737], [0.369, 9.315, 10.152], [4.77, 2.906, 9.343], [5.534, 3.272, 6.644], [0.192, 8.109, 17.101], [0.074, 8.82, 5.942], [6.182, 8.06, 8.578], [6.534, 6.389, 6.551], [7.602, 4.289, 5.366], [2.514, 9.981, 6.035], [3.943, 3.288, 6.288], [2.887, 8.766, 10.508], [9.007, 8.393, 6.144], [3.729, 5.494, 12.301], [3.984, 0.674, 7.893], [2.973, 6.073, 6.456], [8.116, 2.613, 7.269], [3.692, 1.853, 5.534], [9.708, 2.705, 15.343], [1.626, 4.294, 9.623], [9.042, 3.619, 8.117], [3.614, 4.779, 5.634], [7.008, 1.477, 5.333], [7.781, 5.817, 12.704], [8.846, 6.849, 5.592], [1.611, 8.304, 12.625], [7.391, 4.673, 15.37], [8.65, 8.45, 7.743], [5.913, 5.393, 8.85], [4.088, 1.365, 9.398], [9.821, 0.439, 11.649], [7.95, 2.959, 10.947], [6.776, 6.016, 16.088], [5.367, 4.284, 9.913], [10.146, 5.259, 11.292], [4.06, 7.119, 12.45], [7.038, 2.917, 6.103], [8.108, 9.568, 9.927], [1.665, 5.462, 7.208], [4.369, 5.064, 10.887], [0.245, 6.094, 23.66], [7.07, 6.183, 17.714], [2.475, 4.316, 19.6], [7.885, 7.835, 21.652], [5.164, 0.84, 21.847], [1.422, 5.916, 19.401], [7.929, 2.583, 23.606], [5.602, 0.548, 18.725], [0.239, 2.594, 23.666], [7.6, 9.38, 16.274], [4.471, 9.697, 17.864], [7.803, 2.719, 16.365], [5.052, 5.833, 18.285], [0.238, 9.596, 23.667], [6.637, 4.334, 23.233], [2.496, 7.596, 19.526], [7.444, 2.371, 18.391], [3.244, 1.227, 17.824], [3.952, 7.624, 18.085], [6.14, 4.334, 19.242], [7.885, 4.332, 21.648], [7.929, 9.58, 23.612], [5.164, 4.34, 21.843], [1.387, 7.845, 23.238], [10.414, 0.842, 21.85], [2.21, 1.103, 19.516], [2.635, 7.851, 21.651], [3.869, 2.552, 20.034], [9.102, 8.375, 17.396], [7.885, 0.831, 21.654], [5.164, 7.843, 21.845], [9.225, 2.618, 20.041], [4.524, 0.331, 14.345], [10.412, 7.844, 21.851], [4.049, 2.59, 22.132], [6.635, 7.835, 23.236], [7.32, 2.078, 14.48], [3.588, 9.94, 15.983], [1.385, 0.844, 23.241], [7.934, 6.079, 23.606], [9.3, 2.589, 22.135], [6.11, 9.999, 15.143], [5.488, 2.588, 23.66], [2.68, 9.596, 23.611], [0.826, 0.358, 13.905], [1.286, 2.826, 19.629], [8.188, 4.236, 19.358], [10.374, 4.617, 15.889], [9.116, 0.927, 18.895], [3.305, 9.636, 19.678], [8.913, 6.022, 19.954], [5.308, 2.451, 18.496], [2.636, 4.342, 21.647], [2.686, 6.095, 23.602], [2.683, 2.598, 23.609], [9.302, 6.088, 22.134], [0.238, 6.761, 16.152], [9.008, 9.741, 19.923], [3.96, 6.033, 20.044], [9.298, 9.591, 22.138], [6.634, 0.835, 23.238], [5.639, 2.82, 16.518], [5.492, 6.088, 23.657], [4.052, 6.091, 22.129], [6.407, 8.818, 17.816], [10.414, 4.339, 21.849], [3.792, 4.277, 17.972], [9.074, 4.17, 17.444], [1.39, 4.342, 23.236], [4.048, 9.592, 22.136], [5.487, 9.588, 23.664], [2.635, 0.849, 21.654], [10.093, 5.246, 13.94], [0.174, 8.477, 14.169], [0.533, 0.738, 18.318], [7.338, 8.102, 13.183], [8.02, 7.886, 19.278], [7.212, 7.364, 15.306], [6.456, 3.721, 13.455], [9.21, 1.154, 13.788], [1.72, 0.794, 16.116], [8.695, 3.43, 12.357], [1.598, 0.294, 11.77], [7.446, 1.48, 11.254], [5.147, 5.744, 16.177], [3.739, 3.873, 15.723], [6.39, 9.758, 12.256], [4.37, 4.681, 13.538], [3.376, 1.863, 14.864], [5.233, 0.515, 10.208], [8.431, 0.656, 16.889], [1.01, 8.296, 18.452]]}, "structure_after_r2SCAN": {"cell_angstrom": [10.5, 10.5, 29.0], "elements": "O O Si O O Si O O O O Si Si O Si O O Si Si Si O Si O O O Si Si O O O O Si Si O O O O Si O O O O O Si O Si Si O Si O O O O Si O O O O O O O O Si O Si Si Si O O Si O O O O O Hf O O O O O O Hf Hf Hf Hf O Hf Hf O O O O O O O Hf O Hf O O O O O O Hf O Hf Hf O O Hf O Hf O O O O O Hf Hf Hf O O Hf O O O Hf O O O Hf Hf O O Hf O O O O Hf Hf O O O Sm O Sm Sm O Sm Sm Sm O Sm O O Sm O O O O O O", "tags": "10011100110111100111001010010100011010000001010000110001011001111111010121122121211112211111222221211221122211222122111111112222111221221211222211111111111111111111", "positions_angstrom": [[8.68, 9.213, 14.376], [4.109, 6.675, 7.462], [1.584, 4.051, 7.986], [9.064, 8.184, 11.95], [2.03, 5.452, 12.022], [1.059, 5.422, 10.706], [2.352, 7.379, 5.709], [8.678, 5.124, 7.603], [2.657, 1.413, 10.184], [8.858, 3.32, 9.672], [1.629, 8.667, 6.43], [9.078, 5.006, 12.579], [3.654, 9.951, 12.782], [1.467, 8.35, 9.639], [5.154, 1.811, 12.397], [1.655, 8.47, 8.056], [7.398, 9.168, 8.519], [5.967, 0.778, 11.438], [9.327, 9.415, 10.947], [0.624, 9.062, 15.738], [3.836, 0.393, 6.287], [2.869, 3.189, 7.518], [1.26, 3.499, 16.072], [0.127, 3.354, 7.821], [3.072, 8.581, 12.146], [7.943, 5.652, 6.239], [7.91, 9.407, 5.419], [1.084, 6.84, 9.975], [6.96, 10.434, 7.598], [6.577, 3.939, 10.874], [5.672, 6.67, 7.882], [6.789, 10.482, 5.978], [5.194, 10.15, 5.737], [0.25, 9.314, 10.098], [4.732, 2.926, 9.329], [5.534, 3.272, 6.644], [0.122, 8.046, 16.922], [0.074, 8.82, 5.942], [6.182, 8.06, 8.578], [6.534, 6.389, 6.551], [7.602, 4.289, 5.366], [2.514, 9.981, 6.035], [3.943, 3.288, 6.288], [2.797, 8.777, 10.511], [9.007, 8.393, 6.144], [3.628, 5.63, 12.229], [3.984, 0.674, 7.893], [2.973, 6.073, 6.456], [8.116, 2.613, 7.269], [3.692, 1.853, 5.534], [9.101, 2.838, 15.099], [1.598, 4.353, 9.612], [9.042, 3.619, 8.117], [3.614, 4.779, 5.634], [7.008, 1.477, 5.333], [7.642, 5.724, 12.661], [8.846, 6.849, 5.592], [1.564, 8.561, 12.71], [7.055, 4.562, 15.367], [8.65, 8.45, 7.743], [5.913, 5.393, 8.85], [4.023, 1.389, 9.374], [9.677, 0.293, 11.726], [7.9, 2.991, 10.883], [6.551, 5.938, 16.097], [5.31, 4.307, 9.895], [10.059, 5.207, 11.284], [3.98, 7.24, 12.404], [7.038, 2.917, 6.103], [8.032, 9.543, 9.942], [1.665, 5.462, 7.208], [4.314, 5.122, 10.857], [-0.062, 6.097, 23.609], [6.84, 6.074, 17.72], [2.144, 4.35, 19.553], [7.578, 7.839, 21.601], [4.857, 0.843, 21.796], [1.156, 5.996, 19.334], [7.622, 2.587, 23.555], [5.422, 0.5, 18.76], [-0.068, 2.598, 23.614], [7.522, 9.241, 16.185], [4.328, 9.69, 17.826], [7.4, 2.642, 16.332], [4.784, 5.782, 18.261], [-0.07, 9.6, 23.616], [6.33, 4.338, 23.182], [2.308, 7.632, 19.472], [7.182, 2.296, 18.316], [3.092, 1.224, 17.807], [3.836, 7.645, 18.096], [5.837, 4.252, 19.209], [7.578, 4.336, 21.597], [7.622, 9.584, 23.561], [4.857, 4.343, 21.792], [1.08, 7.849, 23.187], [10.107, 0.845, 21.798], [1.962, 1.102, 19.454], [2.328, 7.854, 21.6], [3.558, 2.567, 19.986], [9.04, 8.308, 17.287], [7.578, 0.835, 21.602], [4.857, 7.846, 21.794], [8.949, 2.592, 19.972], [4.832, 0.509, 14.231], [10.105, 7.848, 21.8], [3.742, 2.594, 22.082], [6.328, 7.839, 23.185], [6.643, 1.774, 14.513], [3.772, 10.099, 15.895], [1.078, 0.848, 23.19], [7.627, 6.083, 23.556], [8.993, 2.592, 22.084], [6.077, 9.459, 14.828], [5.181, 2.591, 23.609], [2.373, 9.6, 23.56], [0.649, 0.997, 13.899], [1.013, 2.82, 19.525], [7.889, 4.197, 19.323], [10.091, 4.439, 15.886], [8.917, 0.944, 18.777], [3.078, 9.656, 19.656], [8.667, 5.952, 19.916], [5.01, 2.382, 18.513], [2.328, 4.346, 21.596], [2.378, 6.098, 23.551], [2.376, 2.601, 23.558], [8.995, 6.092, 22.083], [0.139, 6.554, 16.177], [8.806, 9.796, 19.837], [3.682, 6.023, 19.994], [8.991, 9.595, 22.087], [6.327, 0.838, 23.187], [5.318, 2.826, 16.562], [5.184, 6.092, 23.606], [3.745, 6.095, 22.078], [6.258, 8.821, 17.684], [10.107, 4.343, 21.798], [3.441, 4.33, 17.916], [8.827, 4.059, 17.415], [1.083, 4.346, 23.185], [3.741, 9.595, 22.085], [5.18, 9.591, 23.613], [2.328, 0.852, 21.603], [9.947, 5.286, 13.903], [-0.08, 7.796, 13.994], [0.325, 0.714, 18.204], [7.032, 8.065, 13.159], [7.808, 7.877, 19.234], [7.221, 7.171, 15.314], [6.213, 3.734, 13.362], [8.91, 0.962, 13.818], [1.685, 0.741, 15.927], [8.598, 3.372, 12.333], [1.5, 0.521, 11.933], [7.395, 1.502, 11.015], [4.912, 5.808, 16.153], [3.444, 3.891, 15.64], [6.383, 9.996, 12.279], [4.188, 4.813, 13.486], [3.422, 1.883, 14.662], [5.169, 0.459, 10.081], [8.226, 0.62, 16.692], [1.019, 8.382, 18.194]]}, "notes_on_the_results": {"known_limit": "Where our DFT code holds a lanthanide's 4f shell in the core, it uses pslibrary's PAW files with an added f projector. That projector was set by agreement with VASP, so a repeat in VASP isn't wholly independent. "}, "run_times": ["melt and quench of 2 cells with the learned potential PET-MAD, 64 runs (164 atoms): 2,172 to 5,386 s each on 4 vCPUs (AMD EPYC, Intel Xeon).", "r²SCAN relaxation in our DFT code, 128 runs (164 atoms): 154 to 1,190 s each on 16 vCPUs (AMD EPYC, Intel Xeon).", "HSE06 single point in our DFT code, 4 runs (164 atoms): 457 to 624 s each on 16 vCPUs (AMD EPYC)."]}